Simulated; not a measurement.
{"material": "amorphous SiO₂/largely crystalline HfO₂ with an oxide layer of 75% Lu and 25% Sn", "family": "dipole layers between amorphous silica and largely crystalline hafnia", "design": {"dopant": "Sn", "codopant": "Lu", "share": 75}, "added_cations_1e14_per_cm2": {"Lu": 5.44, "Sn": 1.81}, "method": "Learned potentials made this structure. NEP89 quenched the two films, and PET-MAD relaxed them, and then, with every mass set to 25 u, melted the middle of the stack at 5000 K, held it at 3200 K for 4.5 ps, cooled it to 1400 K in 9 ps and then to 100 K, and relaxed it. r²SCAN at 500 eV (PAW, Γ point, dipole correction) then relaxed it for up to 12 steps, towards 0.12 eV/Å. Atoms tagged 0 stayed where the potentials put them, and those tagged 2 moved as one body. The undoped stacks' and crystalline oxides' values were calculated beforehand in the DFT code, with the same PAW files. A threshold shift is the vacuum step of a blank, which is the same stack with a layer of HfO₂, less this stack's.", "check_against_measurements": "This method missed its check: for six elements, differences between mean shifts were 0.32 V off, where 0.25 was allowed and predicting no change gives 0.44. That supports a large change's direction, and not its size. The other quantities are unchecked. No measured shift was compared for Lu. No measured shift was compared for Sn.", "limits": "There is no silicon channel, gate metal or fixed charge, and the layer was put at the interface by hand. The potentials have no explicit long-range electrostatics. PET-MAD's energies favour large dipoles more than r²SCAN's do, so it probably exaggerates differences between layers. The slab's free faces can set its gap. The melt's height is fixed by an assumed volume for each oxide, which the added thickness mostly repeats.", "note": "This is one small glass. Its step scatters from glass to glass by 0.6 to 1.2 V, depending on the layer, so only the mean of many is a prediction. A state's shares are as the DFT code divides it among the atoms, and another division would give other shares.", "zero_of_the_shifts": "The blank only adds HfO₂ to HfO₂, which should shift nothing, yet its vacuum step lies 0.26 ± 0.05 V from that of the stack with no layer, for an unknown cause. So the zero of these shifts is unsure by about that much, and those from the blank were mostly more negative than the measured ones.", "threshold_shift_of_all_cells_V": {"mean": -0.332, "standard_error": 0.072, "cells": 120, "mean_from_the_stack_with_no_layer": -0.061}, "r2SCAN": {"vacuum_step_hafnia_less_silica_eV": -0.589, "slab_gap_eV": 1.085, "highest_filled_state_shares": {"O": 0.95, "Si": 0.0, "Hf": 0.04, "Lu": 0.01, "Sn": 0.0}, "lowest_empty_state_shares": {"O": 0.55, "Si": 0.03, "Hf": 0.01, "Lu": 0.02, "Sn": 0.38}, "threshold_shift_V": -0.687, "largest_force_left_eV_per_angstrom": 1.637, "dopants": {"Lu": {"effective_coordination_number": 5.06, "oxygen_bond_angstrom": 2.195, "share_of_its_oxygens_on_Si": 0.4, "share_of_its_oxygens_on_Hf": 0.56}, "Sn": {"effective_coordination_number": 3.99, "oxygen_bond_angstrom": 2.02, "share_of_its_oxygens_on_Si": 0.5, "share_of_its_oxygens_on_Hf": 0.25}}, "Si_O_Si_bridges": 42, "oxygens_on_one_Si": 12, "O_O_bonds": 0}, "structure_from_the_learned_potentials": {"cell_angstrom": [10.5, 10.5, 29.0], "elements": "O O O O O O Si O Si Si Si O O O O O Si Si Si O O O O O O Si Si Si O O O Si O O O O Si O O O O Si O O O O Si Si O O Si Si O O Si O O O O O Si Si Si Si O O O Si O O O Si O O Hf O O Hf Hf Hf O O O Hf O O O O Hf O O O Hf O O Hf O O O O Hf O Hf O O Hf O O O O O O Hf Hf Hf O Hf Hf O O O Hf Hf O Hf O O O Hf O Hf O O O O O O O O Hf Hf O O Hf Lu Lu O Lu O O O O Lu Lu O O O O Sn Sn O O Lu O O", "tags": "010001100100101110101101100111011110100001101111011100001100000110101010222211121121122122122121222111221222211122111111122211121211212121222211111111111111111111111", "positions_angstrom": [[2.609, 7.785, 8.197], [4.009, 5.528, 11.579], [5.663, 5.964, 8.414], [4.306, 8.141, 6.249], [8.296, 1.01, 6.086], [8.758, 8.274, 11.542], [10.453, 4.402, 11.713], [8.242, 5.737, 7.409], [5.286, 4.387, 8.348], [8.2, 0.259, 14.882], [10.488, 8.053, 6.363], [6.395, 3.799, 7.339], [3.362, 2.852, 11.569], [2.153, 3.563, 5.629], [5.391, 3.715, 9.786], [1.454, 9.809, 9.134], [2.879, 4.366, 11.296], [8.825, 5.439, 5.923], [1.261, 8.229, 9.005], [3.838, 4.085, 7.686], [4.904, 0.931, 10.297], [1.513, 4.654, 12.183], [0.274, 1.742, 5.919], [7.834, 2.861, 10.502], [3.805, 10.023, 16.303], [6.728, 1.001, 6.416], [0.624, 3.317, 6.163], [5.114, 6.313, 15.354], [7.695, 7.073, 9.652], [10.083, 0.331, 10.68], [6.477, 1.127, 8.044], [5.815, 0.128, 9.238], [6.517, 6.461, 16.165], [6.84, 9.625, 10.127], [5.839, 2.544, 12.114], [6.797, 8.0, 7.433], [1.116, 3.376, 9.218], [1.538, 8.068, 5.845], [9.853, 0.628, 8.113], [2.889, 5.972, 6.174], [6.051, 10.086, 5.992], [5.483, 6.013, 12.187], [1.452, 1.802, 9.245], [4.785, 4.361, 5.269], [4.069, 0.695, 12.879], [2.297, 4.369, 9.757], [4.511, 1.677, 11.727], [0.425, 0.531, 9.349], [9.567, 6.902, 5.625], [10.448, 3.522, 10.348], [7.283, 8.166, 10.784], [10.136, 7.317, 11.568], [9.976, 4.324, 5.593], [4.895, 9.647, 8.313], [7.15, 6.618, 8.226], [6.222, 2.207, 5.432], [7.94, 0.37, 13.28], [0.802, 7.646, 10.45], [7.487, 4.775, 5.16], [0.604, 3.731, 7.717], [3.409, 4.463, 6.152], [5.507, 8.925, 6.995], [6.265, 3.812, 5.718], [6.503, 3.528, 10.987], [6.062, 7.496, 11.69], [0.049, 7.833, 8.015], [9.578, 3.599, 12.818], [2.859, 7.511, 6.613], [9.695, 5.783, 11.392], [9.984, 9.557, 6.014], [8.828, 1.698, 15.431], [9.77, 0.587, 6.506], [8.985, 3.809, 21.826], [1.992, 9.06, 21.833], [7.235, 10.474, 22.311], [3.735, 1.414, 23.84], [0.218, 5.033, 20.083], [5.532, 9.105, 16.454], [1.914, 3.672, 19.685], [5.487, 2.561, 23.414], [1.796, 2.545, 14.696], [0.171, 4.385, 15.497], [3.74, 9.105, 23.791], [0.215, 1.108, 18.651], [0.066, 1.214, 13.157], [1.988, 6.338, 22.023], [7.238, 6.664, 23.836], [0.593, 6.91, 16.278], [7.236, 5.224, 22.31], [1.987, 3.81, 21.829], [8.951, 5.085, 18.119], [5.49, 3.807, 21.827], [3.736, 10.473, 22.315], [5.459, 5.102, 18.35], [8.986, 9.058, 21.83], [7.216, 6.277, 18.332], [0.238, 6.664, 23.838], [5.485, 1.086, 22.026], [7.237, 1.415, 23.836], [6.892, 10.423, 15.831], [0.113, 6.366, 18.246], [3.657, 4.977, 20.186], [8.986, 2.561, 23.411], [3.738, 3.856, 23.785], [3.782, 7.67, 20.046], [1.989, 7.809, 23.416], [1.987, 1.088, 22.025], [0.236, 1.416, 23.838], [3.739, 6.662, 23.836], [7.282, 2.532, 19.986], [9.139, 2.338, 18.179], [3.768, 10.222, 20.17], [0.237, 10.475, 22.314], [3.737, 5.224, 22.31], [8.974, 8.866, 19.632], [0.317, 7.77, 19.666], [5.512, 3.551, 19.665], [3.764, 6.276, 18.563], [7.289, 5.036, 20.114], [1.959, 10.485, 18.247], [3.841, 5.588, 16.131], [5.488, 7.81, 23.412], [1.987, 2.561, 23.414], [0.236, 9.106, 23.789], [5.469, 8.923, 19.765], [5.494, 10.246, 18.181], [3.629, 2.497, 19.639], [8.987, 1.085, 22.023], [2.086, 8.996, 19.659], [5.485, 9.058, 21.827], [3.817, 1.178, 18.025], [7.244, 10.2, 20.167], [5.488, 6.336, 22.021], [1.604, 2.558, 17.93], [7.234, 9.107, 23.786], [1.663, 9.706, 14.639], [7.237, 3.858, 23.788], [4.477, 7.846, 15.207], [0.234, 3.857, 23.785], [0.237, 5.225, 22.311], [8.988, 7.81, 23.415], [8.988, 6.337, 22.024], [0.28, 10.222, 20.226], [8.982, 3.676, 19.679], [2.34, 3.854, 16.274], [3.027, 0.847, 14.667], [6.627, 4.998, 11.667], [10.442, 9.655, 13.471], [8.882, 7.54, 18.022], [3.686, 2.155, 16.327], [9.145, 10.274, 18.25], [5.346, 5.874, 13.794], [8.864, 1.574, 11.809], [2.354, 8.198, 15.887], [2.002, 5.141, 18.164], [0.258, 7.548, 13.033], [0.268, 2.462, 20.144], [9.241, 9.535, 15.091], [10.331, 2.658, 14.51], [9.667, 6.197, 14.956], [5.356, 7.716, 18.008], [7.168, 7.697, 19.816], [7.365, 1.102, 18.377], [5.594, 2.278, 18.112], [2.386, 7.777, 17.974]]}, "structure_after_r2SCAN": {"cell_angstrom": [10.5, 10.5, 29.0], "elements": "O O O O O O Si O Si Si Si O O O O O Si Si Si O O O O O O Si Si Si O O O Si O O O O Si O O O O Si O O O O Si Si O O Si Si O O Si O O O O O Si Si Si Si O O O Si O O O Si O O Hf O O Hf Hf Hf O O O Hf O O O O Hf O O O Hf O O Hf O O O O Hf O Hf O O Hf O O O O O O Hf Hf Hf O Hf Hf O O O Hf Hf O Hf O O O Hf O Hf O O O O O O O O Hf Hf O O Hf Lu Lu O Lu O O O O Lu Lu O O O O Sn Sn O O Lu O O", "tags": "010001100100101110101101100111011110100001101111011100001100000110101010222211121121122122122121222111221222211122111111122211121211212121222211111111111111111111111", "positions_angstrom": [[2.609, 7.785, 8.197], [4.116, 5.664, 11.567], [5.663, 5.964, 8.414], [4.306, 8.141, 6.249], [8.296, 1.01, 6.086], [8.758, 8.435, 11.414], [10.577, 4.649, 11.614], [8.242, 5.737, 7.409], [5.286, 4.387, 8.348], [8.63, 0.497, 14.657], [10.488, 8.053, 6.363], [6.395, 3.799, 7.339], [3.414, 3.036, 11.492], [2.153, 3.563, 5.629], [5.392, 3.715, 9.778], [1.544, 9.906, 8.846], [2.959, 4.55, 11.229], [8.825, 5.439, 5.923], [1.278, 8.326, 8.947], [3.838, 4.085, 7.686], [4.891, 0.989, 10.29], [1.609, 4.892, 12.128], [0.274, 1.742, 5.919], [7.868, 2.904, 10.374], [3.906, 10.345, 15.869], [6.728, 1.001, 6.416], [0.624, 3.317, 6.163], [5.792, 6.864, 15.086], [7.74, 7.121, 9.611], [10.46, 0.413, 10.715], [6.477, 1.127, 8.044], [5.786, 0.174, 9.216], [7.358, 7.024, 15.678], [6.863, 9.719, 10.05], [5.899, 2.623, 12.079], [6.797, 8.0, 7.433], [1.208, 3.456, 9.187], [1.538, 8.068, 5.845], [9.853, 0.628, 8.113], [2.889, 5.972, 6.174], [6.051, 10.086, 5.992], [5.634, 6.122, 12.071], [1.576, 1.889, 9.151], [4.785, 4.361, 5.269], [3.941, 0.952, 12.841], [2.325, 4.532, 9.705], [4.526, 1.825, 11.678], [0.561, 0.613, 9.234], [9.567, 6.902, 5.625], [10.581, 3.527, 10.396], [7.307, 8.276, 10.664], [10.124, 7.519, 11.493], [9.976, 4.324, 5.593], [4.895, 9.647, 8.313], [7.15, 6.618, 8.226], [6.222, 2.207, 5.432], [8.624, 0.534, 13.018], [0.855, 8.018, 10.506], [7.487, 4.775, 5.16], [0.604, 3.731, 7.717], [3.409, 4.463, 6.152], [5.507, 8.925, 6.995], [6.265, 3.812, 5.718], [6.556, 3.571, 10.922], [6.102, 7.618, 11.565], [0.049, 7.833, 8.015], [9.603, 3.91, 12.674], [2.859, 7.511, 6.613], [9.857, 5.983, 11.097], [9.984, 9.557, 6.014], [9.181, 1.944, 15.239], [9.77, 0.587, 6.506], [9.528, 4.692, 21.526], [2.535, 9.943, 21.533], [7.779, 11.356, 22.012], [4.279, 2.297, 23.54], [0.81, 5.877, 19.774], [5.739, 9.81, 16.119], [2.486, 4.491, 19.471], [6.03, 3.444, 23.114], [1.784, 3.292, 14.967], [-0.349, 5.253, 14.984], [4.284, 9.988, 23.492], [0.766, 1.88, 18.387], [0.559, 1.749, 13.227], [2.532, 7.221, 21.724], [7.781, 7.547, 23.536], [0.872, 7.432, 15.938], [7.78, 6.106, 22.01], [2.531, 4.693, 21.529], [9.511, 5.881, 17.854], [6.033, 4.69, 21.527], [4.28, 11.356, 22.015], [6.066, 5.889, 18.07], [9.53, 9.941, 21.53], [7.795, 7.07, 18.115], [0.782, 7.547, 23.538], [6.029, 1.969, 21.726], [7.781, 2.298, 23.536], [7.269, 10.754, 15.427], [0.714, 7.165, 18.014], [4.196, 5.857, 19.877], [9.529, 3.444, 23.111], [4.282, 4.739, 23.486], [4.32, 8.548, 19.61], [2.533, 8.692, 23.116], [2.531, 1.971, 21.725], [0.78, 2.299, 23.538], [4.282, 7.545, 23.536], [7.862, 3.353, 19.616], [9.73, 3.141, 17.808], [4.28, 11.107, 19.83], [0.78, 11.358, 22.014], [4.281, 6.106, 22.01], [9.498, 9.692, 19.352], [0.823, 8.605, 19.431], [6.094, 4.374, 19.41], [4.31, 7.02, 18.209], [7.863, 5.87, 19.841], [2.445, 11.174, 17.948], [4.531, 6.283, 16.017], [6.031, 8.693, 23.112], [2.531, 3.444, 23.114], [0.78, 9.989, 23.489], [6.007, 9.773, 19.445], [5.881, 11.013, 17.794], [4.235, 3.347, 19.552], [9.53, 1.968, 21.724], [2.585, 9.744, 19.363], [6.029, 9.941, 21.527], [4.263, 1.958, 18.024], [7.737, 11.061, 19.815], [6.031, 7.218, 21.721], [2.411, 3.186, 17.834], [7.778, 9.99, 23.486], [1.855, 9.89, 14.296], [7.781, 4.74, 23.488], [5.156, 8.346, 14.806], [0.778, 4.74, 23.485], [0.78, 6.108, 22.011], [9.531, 8.693, 23.115], [9.531, 7.22, 21.724], [0.797, 11.064, 19.936], [9.553, 4.484, 19.374], [3.148, 4.358, 16.15], [2.876, 1.276, 14.572], [6.73, 5.082, 11.503], [10.804, 10.136, 12.98], [9.453, 8.327, 17.724], [4.133, 2.522, 16.02], [9.684, 11.062, 17.953], [5.705, 6.041, 13.684], [9.304, 1.992, 11.615], [2.797, 8.503, 15.461], [2.563, 5.788, 17.814], [0.087, 7.749, 13.022], [0.792, 3.31, 19.825], [9.566, 9.618, 14.822], [10.393, 3.299, 14.478], [9.687, 7.14, 14.994], [5.925, 8.42, 17.599], [7.688, 8.543, 19.508], [7.886, 1.916, 18.023], [6.048, 3.076, 17.859], [2.711, 8.352, 17.645]]}, "run_times": ["melt and quench of 2 cells with the learned potential PET-MAD, 64 runs (165 atoms): 3,863 to 7,156 s each on 4 vCPUs (AMD EPYC).", "r²SCAN relaxation, 128 runs (165 atoms): 141 to 1,082 s each on 16 vCPUs (AMD EPYC, Intel Xeon).", "HSE06 single point, 4 runs (165 atoms): 471 to 678 s each on 16 vCPUs (AMD EPYC)."]}